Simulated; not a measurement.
{"formula": "ScCoAl", "space_group": "Pnma", "property": "plasma frequency and Fermi velocity", "method": {"name": "r²SCAN", "program": "The DFT code and BoltzTraP2 26.3.1", "known_error": "In our tests on 28 metals, its plasma frequencies missed the measured ones by 13% in the median and were mostly too high, most of all in the magnets Fe and FeSn, at 1.7 and 2.6 times the measured."}, "notes": ["BoltzTraP2 interpolated the bands from 774 irreducible k-points. The sums over the Fermi surface are at 300 K, without spin–orbit coupling. The plasma frequency is Drude's, unscreened. All electrons are taken to have one mean free path λ, which isn't calculated. Correlations that make electrons heavier are left out.", "These are the figures of the magnetic order that is given, and can change much with that order.", "The remaining notes are on the crystal's structure and ground state.", "r²SCAN puts the magnetic metals Cr, Fe and Co too low in energy beside many of their compounds, so one that has been made can seem unstable, most of all where that element is among its competing phases.", "r²SCAN can give a metal moments that are too large, or that the real one lacks, and can choose the wrong order."], "caution": "The crystal's structure or ground state is in some doubt; see the notes after the results.", "structure": {"cell": {"a": 6.912, "b": 4.337, "c": 6.41}, "sites": [["Sc", "4c", 0.0268, 0.25, 0.1901], ["Co", "4c", 0.3518, 0.25, 0.944], ["Al", "4c", 0.1927, 0.25, 0.6161]], "relaxed_in": "r²SCAN", "starting_structure": "a calculated one from the Open Quantum Materials Database"}, "values": {"plasma_frequency_eV": 2.26, "rms_fermi_velocity_1e5_m_per_s": 2.07, "resistivity_times_mean_free_path_1e-16_ohm_m2": 21.6, "lowest_plasma_frequency_eV": 2.07, "highest_plasma_frequency_eV": 2.56, "resistivity_times_mean_free_path_along_best_axis_1e-16_ohm_m2": 17.5, "resistivity_times_mean_free_path_along_worst_axis_1e-16_ohm_m2": 26.7}, "ground_state": {"method": "r²SCAN", "program": "dft", "energy_above_hull_meV_per_atom": 55, "magnetic_order": "antiferromagnetic"}, "notes_on_the_results": {"notes": ["The plasma frequency is 2.56 eV along c, 2.13 along b and 2.07 along a, with a root mean square of 2.26. On their own k-mesh, these sums have 0.73 states per eV and atom at the Fermi level.", "The resistivity times λ is 17.5 × 10⁻¹⁶ Ω m² along c, 22.4 along b and 26.7 along a, with a harmonic mean of 21.6.", "The remaining notes are on the crystal's structure and ground state.", "Another structure of this formula, one from the Materials Project in space group Amm2, lies 18 meV per atom below the crystal."]}, "run_times": {"this_property": ["r²SCAN single point with band energies, 6 runs (12 atoms, 480 k-points, spin-polarised): from 20 s (bands at 117 k-points) to 78 s (bands at 387 k-points) on 16 vCPUs, summing to 5.1 min.", "BoltzTraP2, band interpolation and Boltzmann transport, 3 runs (12 atoms): from 5 s (12 bands, 117 irreducible k-points) to 9 s (14 bands, 774 irreducible k-points) on 4 vCPUs (AMD EPYC), summing to 20 s.", "Together these used 83 vCPU-minutes."]}}